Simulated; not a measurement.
{"formula": "C6H2O2Cl4·3H2O", "space_group": "P-1", "property": "spin–orbit splittings at the band edges", "method": {"name": "r²SCAN with spin–orbit coupling", "program": "dft", "known_error": "In our tests on 11 semiconductors with no atom heavier than tellurium, r²SCAN's split-off energies were typically 5% under the measured ones (in Carrier and Wei, arXiv:cond-mat/0403409), while its gaps are usually too narrow, and its spin splittings have had only one test against measurement (Sakano et al., arXiv:1205.3005)."}, "notes": ["The bands, and so the gap, were made self-consistent with spin–orbit coupling, with no atom moved.", "The crystal has an inversion, which with time reversal keeps every level twofold, so no band's spins are split.", "Coordinates of k are in the reciprocal axes of the conventional cell.", "The remaining notes are on the crystal's structure and ground state.", "In a crystal of molecules, the gap in r²SCAN+rVV10 was typically 35 to 45% narrower than by G₀W₀ in our tests."], "values": {"r²SCAN_gap_without_the_coupling_eV": 3.19, "r²SCAN_gap_with_the_coupling_eV": 3.19, "valence_top_at": "zone-boundary point k = (0, 0.5, 0)", "conduction_bottom_at": "Γ", "valence_spin_splitting_meV": 0, "valence_spin_splitting_coefficient_α_eV_Å": 0, "conduction_spin_splitting_meV": 0, "conduction_spin_splitting_coefficient_α_eV_Å": 0}, "structure": {"cell": {"a": 6.543, "b": 9.425, "c": 9.42, "alpha": 108.59, "beta": 110.34, "gamma": 91.13}, "sites": [["C", "2i", 0.1547, 0.3014, 0.3404], ["C", "2i", 0.1671, 0.4507, 0.3414], ["C", "2i", 0.23, 0.276, 0.4867], ["C", "2i", 0.2492, 0.57, 0.4891], ["C", "2i", 0.3108, 0.3953, 0.6345], ["C", "2i", 0.3197, 0.5435, 0.6352], ["H", "2i", -0.02, 0.1047, 0.1906], ["H", "2i", 0.0459, 0.3875, 0.1046], ["H", "2i", 0.0878, 0.6646, 0.1543], ["H", "2i", 0.1408, 0.1383, 0.8939], ["H", "2i", 0.1809, 0.7924, 0.1089], ["H", "2i", 0.3342, 0.0543, 0.854], ["H", "2i", 0.3155, 0.9968, 0.0647], ["H", "2i", 0.391, 0.0227, 0.2466], ["O", "2i", 0.0472, 0.726, 0.0859], ["O", "2i", 0.0779, 0.1901, 0.1956], ["O", "2i", 0.1001, 0.4806, 0.2042], ["O", "2i", 0.2107, 0.0465, 0.8885], ["O", "2i", 0.3841, 0.9493, 0.1457], ["Cl", "2i", 0.2231, 0.0913, 0.4799], ["Cl", "2i", 0.2575, 0.7515, 0.4858], ["Cl", "2i", 0.4005, 0.3602, 0.8121], ["Cl", "2i", 0.4194, 0.6928, 0.8148]], "relaxed_in": "r²SCAN+rVV10", "starting_structure": "a measured one from the Crystallography Open Database"}, "ground_state": {"method": "r²SCAN+rVV10", "program": "dft", "energy_above_hull_meV_per_atom": 156, "magnetic_order": "none"}, "notes_on_the_results": {"notes": ["Without the coupling, neither edge is a threefold level that lies clear of the other bands, so no split-off energy is given."]}, "run_times": {"this_property": ["r²SCAN single point, 2 runs (46 atoms): 16 s (24 k-points) and 16 s (80 k-points) on 16 vCPUs (Intel Xeon).", "r²SCAN single point with band energies, 2 runs (46 atoms, 24 k-points): 7 s (bands at 15 k-points) and 27 s (bands at 116 k-points) on 16 vCPUs.", "r²SCAN+SOC single point with band energies (46 atoms, 24 k-points, with a search for the band edges over many further k-points): 31 s on 16 vCPUs (Intel Xeon).", "Together these used 26 vCPU-minutes."]}}